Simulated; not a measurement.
{"formula": "C15H11FN2O3S", "space_group": "P-1", "property": "refractive index and optical absorption", "method": {"name": "r²SCAN+rVV10 by independent particles, moved to HSE06's gap, without excitons, local fields, phonons or spin–orbit coupling", "program": "dft", "known_error": "In our tests on three crystals of molecules or rare-gas atoms the refractive index was 6 to 9% too high, partly because their relaxed cells are denser than the measured ones."}, "notes": ["Local fields, which are strong in a molecule or a molecular ion, would lower the index most along its bonds, and can halve the birefringence, though they hardly changed a carbonate's.", "The onsets rest on HSE06's gap, which is too narrow in such crystals, and leave out excitons, which lower a real edge and so take back much of that error, or reverse it. In our two tests, that gap lay 0.3 and 0.4 eV above the measured edge of absorption.", "Coordinates of k are in the reciprocal axes of the conventional cell.", "The remaining notes are on the crystal's structure and ground state.", "In a crystal of molecules, the gap in r²SCAN+rVV10 was typically 35 to 45% narrower than by G₀W₀ in our tests."], "values": {"refractive_index_at_long_wavelengths": 1.83, "electronic_permittivity": 3.35, "refractive_index_at_589_nm": 1.9, "refractive_index_at_589_nm_by_polarisation": {"at 38° from c": 1.6, "at 52° from b": 1.89, "at 40° from a": 2.18}, "birefringence_at_long_wavelengths": 0.488, "birefringence_at_589_nm": 0.584, "abbe_number": 14, "onset_of_direct_absorption_at_1_per_μm_eV": 3.5, "onset_above_band_gap_eV": 0.07, "onset_of_direct_absorption_at_10_per_μm_eV": 3.6, "direct_absorption_at_589_nm_per_μm": 0, "efficiency_of_an_ideal_solar_cell_0.5_μm_thick_by_direct_absorption_percent": 1.3}, "structure": {"cell": {"a": 7.589, "b": 8.01, "c": 11.313, "alpha": 86.56, "beta": 77.49, "gamma": 79.48}, "sites": [["C", "2i", 0.0005, 0.1601, 0.3585], ["C", "2i", 0.0698, 0.8605, 0.2991], ["C", "2i", 0.0932, 0.1228, 0.7387], ["C", "2i", 0.1198, 0.9995, 0.3458], ["C", "2i", 0.1656, 0.8294, 0.6812], ["C", "2i", 0.1972, 0.2792, 0.4436], ["C", "2i", 0.2119, 0.9657, 0.7286], ["C", "2i", 0.2888, 0.9879, 0.383], ["C", "2i", 0.2945, 0.3049, 0.1011], ["C", "2i", 0.3283, 0.1254, 0.4296], ["C", "2i", 0.323, 0.72, 0.9663], ["C", "2i", 0.397, 0.2187, -0.0006], ["C", "2i", 0.3863, 0.3804, 0.1707], ["C", "2i", 0.4239, 0.6331, 0.8634], ["C", "2i", 0.4145, 0.7956, 0.0361], ["H", "2i", 0.132, 0.23, 0.774], ["H", "2i", 0.1388, 0.5154, 0.5225], ["H", "2i", 0.1619, 0.7391, 0.2949], ["H", "2i", 0.1469, 0.316, 0.1233], ["H", "2i", 0.1757, 0.7272, 0.9917], ["H", "2i", 0.3423, 0.9515, 0.7555], ["H", "2i", 0.3475, 0.3936, 0.5306], ["H", "2i", 0.3116, 0.4506, 0.2502], ["H", "2i", 0.342, 0.8643, 0.1168], ["H", "2i", 0.3845, 0.8683, 0.3723], ["H", "2i", 0.4569, 0.1223, 0.4573], ["O", "2i", 0.1311, 0.5261, 0.8374], ["O", "2i", 0.2944, 0.6782, 0.661], ["O", "2i", 0.4319, 0.3985, 0.7111], ["N", "2i", 0.0389, 0.296, 0.4078], ["N", "2i", 0.2388, 0.4141, 0.4906], ["S", "2i", 0.3112, 0.5418, 0.7712], ["F", "2i", 0.3085, 0.1468, 0.9311]], "relaxed_in": "r²SCAN+rVV10", "starting_structure": "a measured one from the Crystallography Open Database"}, "ground_state": {"method": "r²SCAN+rVV10", "program": "dft", "energy_above_hull_meV_per_atom": 273, "magnetic_order": "none"}, "notes_on_the_results": {"notes": ["Every transition is moved up by 0.71 eV, which makes the least direct gap 3.45 eV, as in HSE06. The band gap in HSE06 is 3.42 eV, and without phonons nothing is absorbed between the two.", "The transition across r²SCAN+rVV10's least direct gap, at a point near k = (0.02, −0.11, 0.17), is weak: its Kane energy 2|p|²/m is 0.01 eV, as a mean over polarisations. The first transition at that point whose mean Kane energy is 1 eV or more lies 0.91 eV higher.", "Some polarisation reaches 1 per μm at 3.47 eV, and at 4.57 eV all of them do, a spread of 1.11 eV. The first polarisation lies at 7° from a and the last at 37° from c, 74° apart.", "Up to 10 eV, the mean ε₂, smoothed by 0.1 eV, has 7 peaks, of which the lowest in energy and the most prominent are 1.5 at 3.7 eV, 4.5 at 5.0 eV, 5.0 at 5.8 eV and 1.7 at 8.0 eV.", "The remaining notes are on the crystal's structure and ground state.", "Its volume ends 7% smaller than in the measured structure from which it began. The calculation leaves out thermal and zero-point expansion."]}, "run_times": {"this_property": ["HSE06 single point with band energies (66 atoms, 18 k-points, bands at 7 k-points): 55 s on 32 vCPUs (Intel Xeon).", "r²SCAN+rVV10 single point with independent-particle optics (66 atoms, 32 k-points, 8-point k-mesh for the optics, 272 bands, k·p interpolation between the k-points): 90 s on 16 vCPUs (Intel Xeon).", "r²SCAN+rVV10 single point with independent-particle optics (66 atoms, 32 k-points, 1 k-point for the optics, 93 empty bands): 72 s on 16 vCPUs (Intel Xeon).", "Together these used 73 vCPU-minutes."]}}